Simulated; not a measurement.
{"fragment": "Si(CH3)(OC(CH3)(CHC(CH3)(O)))", "formula": "SiC6H10O2", "face": "Cu(111)", "about": "Part of a network of reactions for the thermal atomic layer deposition of Cu on itself. The slab was cut from the crystal at rev-vdW-DF2's lattice (a = 3.608 Å), and is 6.2 Å thick, with its lowest 50% of atoms held. In rev-vdW-DF2's tests of this slab with Cl, CO and an adatom, a finer k-mesh than the energies' moved an energy of adsorption by up to 0.02 eV (1.4%), a wider cell (where the site was the same) by 0.03 eV (2.2%), and more held layers by 0.04 eV (3.0%), where the percentages are of those energies' mean size.", "method": "Plane-wave PAW DFT. rev-vdW-DF2 made the structures and vibrations, from starts that learned potentials proposed, and r²SCAN+rVV10, optB88-vdW and RPBE are single points on those structures. optB88-vdW is close kin to rev-vdW-DF2, so their agreement shows little, and RPBE has no dispersion, so it binds large fragments too weakly. A star marks what is adsorbed. Each fragment is alone in its cell on a clean face, where a film that grows is crowded and rough. Energies are electronic, with no zero-point energy unless they say so. The slab is Cu64, with its lowest 32 atoms held, in a cell of 0.90 nm² by 25 Å, with a dipole correction. Its k-mesh is 2×2 shifted for structures and 4×4 shifted for energies, which are extrapolated from a Gaussian smearing of 0.2 eV. Each energy had a search for lower electronic states. rev-vdW-DF2's also tested for a magnet, and the other methods have spin only where it found one. Free molecules and solids were relaxed in rev-vdW-DF2 too, in cells and meshes of their own, and each method has one cutoff for them and the slab. Atoms count as bonded within 1.22 times the sum of their covalent radii plus 0.1 Å, and hollows of different stacking aren't told apart. Wavenumbers are with the slab held still, so by the reduced mass the stretch of a bond to one of its atoms is too low, by up to about half where that atom is much the lighter.", "search": "The learned potential PET-MAD relaxed 112 starts, which were made by docking it at random sites. It then tried 96 changes to the lowest. Another learned potential relaxed 144 more starts. DFT relaxed 5 of the proposed structures.", "known_errors": ["Against 9 binding energies of H, O and small molecules on Ru, Rh and Ir, derived from measurements, the mean absolute error was 0.33 eV (29% of the mean size) in rev-vdW-DF2, 0.49 (43%) in r²SCAN+rVV10, 0.33 (29%) in optB88-vdW and 0.29 (25%) in RPBE. In rev-vdW-DF2, all of them were too strong. RPBE's error is mostly that of NH₃ and two alkanes, which it binds too weakly or not at all. In rev-vdW-DF2, 7 differences between them of over 0.2 eV (0.61 on average) were 25% off, and 100% had the right sign. So rev-vdW-DF2 missed our pass mark (0.2 eV and 25%, with differences under 50% off and 85% right in sign). Trends between faces are barely tested. No measured case had a halogen, a precursor or a large ligand, or was on Mo or a compound.", "A random 75 early fragments were searched again, about three times as hard and from another seed. In rev-vdW-DF2 that found a state over 0.1 eV lower (3% of a mean formation energy) in 6 of them, by at most 0.8 eV. The larger ones among them had had about 50 to 65 starts on PET-MAD, where later ones have 112."], "first_starts_that_became_something_else_on_PET-MAD": {"cyclo[C(CH3)CHC(CH3)OSi(CH3)O]*": 12, "cyclo[C(CH3)(O)CHC(CH3)OSi(CH3)]*": 1}, "formation_energy_eV": {"reaction": "6 CH4(g) + SiH4(g) + 2 H2O(g) → Si(CH3)(OC(CH3)(CHC(CH3)(O)))* + 11 H2(g)", "rev-vdW-DF2": 4.49, "r²SCAN+rVV10": 4.83, "optB88-vdW": 4.27, "RPBE": 7.18, "range": "2.91 eV, 56% of their mean size (0.56 eV without RPBE)", "signs": "agree"}, "in_rev-vdW-DF2": {"bonded": "Si to 3 Cu; O to 1 Cu", "bonds_to_the_slab_Å": {"Si5–Cu(s)": [2.31, 2.38, 2.53], "O19–Cu(s)": [2.21]}, "own_bonds_Å": {"C1–Si5": 1.89, "Si5–O6": 1.72, "O6–C7": 1.34, "C7–C8": 1.49, "C7–C12": 1.37, "C12–C14": 1.45, "C14–C15": 1.51, "C14–O19": 1.25}, "bader_charge_e": 0.06, "bader_charges_e": {"C1": -0.71, "Si5": 1.57, "O6": -1.35, "C7": 0.58, "C8": 0.01, "C12": -0.07, "C14": 0.87, "C15": -0.01, "O19": -1.13}, "work_function_eV": {"clean": 5.02, "with_it": 3.91}, "d_band_centre_of_the_bonded_atoms_when_clean_eV": -2.44, "largest_move_of_a_slab_atom_Å": 0.12, "wavenumbers_cm-1": "37 49 64 69 88 96 101 108 126 141 147 167 168 207 228 249 361 393 470 504 551 582 662 671 701 775 813 837 939 966 989 997 1010 1144 1214 1257 1318 1331 1350 1381 1387 1391 1400 1405 1412 1494 1566 2844 2925 2927 2971 2986 3001 3023 3035 3069 3070", "poses_and_their_eV_above_it_on_the_structures_mesh": [["Si to 3 Cu; O to 1 Cu", 0.0], ["Si to 3 Cu; O to 1 Cu", 0.03]], "structure_Å": "C1 0.00 0.00 3.16; H2 -0.27 -0.87 3.78; H3 0.12 0.88 3.81; H4 0.96 -0.20 2.66; Si5 -1.38 0.35 1.92; O6 -2.62 0.48 3.09; C7 -3.90 0.86 2.99; C8 -4.88 -0.24 3.22; H9 -4.57 -0.79 4.13; H10 -4.83 -0.96 2.39; H11 -5.91 0.12 3.31; C12 -4.19 2.19 2.79; H13 -3.36 2.89 2.86; C14 -5.53 2.75 2.75; C15 -5.72 4.12 3.34; H16 -4.89 4.79 3.07; H17 -6.67 4.56 3.01; H18 -5.73 4.04 4.44; O19 -6.52 2.14 2.27; Cu(s) -2.54 -0.54 0.04; Cu(s) -0.02 -0.54 -0.02; Cu(s) -1.29 1.74 0.07; Cu(s) -6.43 1.69 0.11"}, "run_times": ["a search for a fragment's poses with the learned potential PET-MAD (83 atoms): 694 s on 16 vCPUs (AMD EPYC).", "relaxations with a learned potential, and not DFT (83 atoms): 30 s on one shared H100.", "rev-vdW-DF2 relaxation of a slab, 6 runs (64 to 83 atoms): 33 to 786 s each on 16 vCPUs (AMD EPYC, Intel Xeon).", "rev-vdW-DF2 single point on a slab, with a search for lower electronic states, 3 runs (64 to 83 atoms): 22 to 521 s each on 16 vCPUs (AMD EPYC).", "r²SCAN+rVV10 single point on a slab, with a search for lower electronic states, 2 runs (64 to 83 atoms): 210 to 313 s each on 16 vCPUs (AMD EPYC).", "optB88-vdW single point on a slab, with a search for lower electronic states, 2 runs (64 to 83 atoms): 73 to 103 s each on 16 vCPUs (AMD EPYC, Intel Xeon).", "RPBE single point on a slab, with a search for lower electronic states, 2 runs (64 to 83 atoms): 50 to 127 s each on 16 vCPUs (AMD EPYC, Intel Xeon).", "rev-vdW-DF2 force constants of an adsorbate by finite differences in the DFT code, 4 runs (83 atoms): 306 to 472 s each on 16 vCPUs (AMD EPYC)."]}